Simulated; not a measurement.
{"material": "amorphous SiO₂/largely crystalline HfO₂ with an oxide layer of 75% Zr and 25% Sn", "family": "dipole layers between amorphous silica and largely crystalline hafnia", "design": {"dopant": "Zr", "codopant": "Sn", "share": 25}, "added_cations_1e14_per_cm2": {"Sn": 1.81, "Zr": 5.44}, "method": "Learned potentials made this structure. NEP89 quenched the two films, and PET-MAD relaxed them, and then, with every mass set to 25 u, melted the middle of the stack at 5000 K, held it at 3200 K for 4.5 ps, cooled it to 1400 K in 9 ps and then to 100 K, and relaxed it. r²SCAN at 500 eV (PAW, Γ point, dipole correction) then relaxed it for up to 12 steps, towards 0.12 eV/Å. Atoms tagged 0 stayed where the potentials put them, and those tagged 2 moved as one body. The undoped stacks' and crystalline oxides' values were calculated beforehand in the DFT code, with the same PAW files. A threshold shift is the vacuum step of a blank, which is the same stack with a layer of HfO₂, less this stack's.", "check_against_measurements": "This method missed its check: for six elements, differences between mean shifts were 0.32 V off, where 0.25 was allowed and predicting no change gives 0.44. That supports a large change's direction, and not its size. The other quantities are unchecked. No measured shift was compared for Sn. No measured shift was compared for Zr.", "limits": "There is no silicon channel, gate metal or fixed charge, and the layer was put at the interface by hand. The potentials have no explicit long-range electrostatics. PET-MAD's energies favour large dipoles more than r²SCAN's do, so it probably exaggerates differences between layers. The slab's free faces can set its gap. The melt's height is fixed by an assumed volume for each oxide, which the added thickness mostly repeats.", "note": "This is one small glass. Its step scatters from glass to glass by 0.6 to 1.2 V, depending on the layer, so only the mean of many is a prediction. A state's shares are as the DFT code divides it among the atoms, and another division would give other shares.", "zero_of_the_shifts": "The blank only adds HfO₂ to HfO₂, which should shift nothing, yet its vacuum step lies 0.26 ± 0.05 V from that of the stack with no layer, for an unknown cause. So the zero of these shifts is unsure by about that much, and those from the blank were mostly more negative than the measured ones. This layer's mean shift is negative from the blank and positive from the stack with no layer, so the calculation doesn't show which way it moves a threshold.", "threshold_shift_of_all_cells_V": {"mean": -0.15, "standard_error": 0.069, "cells": 124, "mean_from_the_stack_with_no_layer": 0.107}, "r2SCAN": {"vacuum_step_hafnia_less_silica_eV": -0.734, "slab_gap_eV": 3.904, "highest_filled_state_shares": {"O": 0.95, "Si": 0.0, "Hf": 0.05, "Zr": 0.0, "Sn": 0.0}, "lowest_empty_state_shares": {"O": 0.53, "Si": 0.04, "Hf": 0.09, "Zr": 0.12, "Sn": 0.23}, "threshold_shift_V": -0.79, "largest_force_left_eV_per_angstrom": 0.09, "dopants": {"Sn": {"effective_coordination_number": 5.44, "oxygen_bond_angstrom": 2.058, "share_of_its_oxygens_on_Si": 0.33, "share_of_its_oxygens_on_Hf": 0.58}, "Zr": {"effective_coordination_number": 4.77, "oxygen_bond_angstrom": 2.054, "share_of_its_oxygens_on_Si": 0.32, "share_of_its_oxygens_on_Hf": 0.6}}, "Si_O_Si_bridges": 43, "oxygens_on_one_Si": 10, "O_O_bonds": 0}, "structure_from_the_learned_potentials": {"cell_angstrom": [10.5, 10.5, 29.0], "elements": "O Si Si O O O Si O O O O Si O Si Si O Si Si O O O Si Si O O O O O O O O O Si O O O Si Si O O O Si O O O O Si O Si O Si O O O O Si O O Si Si O O Si Si O O Si O Si O O O Hf O O Hf O O Hf O O O Hf Hf Hf O O Hf O O Hf O O Hf O O O Hf O O O O O O Hf Hf O O O O O O O O O O O Hf Hf O O O O O O Hf Hf O O Hf O O Hf Hf Hf O O O O Hf O Hf Hf Hf Zr O O Sn O O Zr O O O Zr O O O Zr O O O O Zr Sn Zr O O", "tags": "110111100111101011111011101101111001010000000011000001100111110010010000122122112221122122111222111111122111211212221221112122122211222221111221111111111111111111111111", "positions_angstrom": [[1.451, 2.442, 9.398], [1.926, 8.097, 9.292], [0.545, 3.571, 8.729], [2.726, 0.651, 10.785], [10.166, 4.256, 9.922], [0.867, 2.092, 12.063], [4.734, 2.83, 11.364], [4.433, 6.752, 5.142], [5.133, 9.379, 5.638], [8.136, 9.251, 10.229], [4.867, 5.524, 9.435], [8.727, 4.951, 10.263], [0.136, 10.227, 12.888], [8.955, 9.348, 6.779], [7.895, 0.37, 13.724], [5.259, 4.156, 5.198], [1.49, 7.25, 12.142], [7.527, 8.523, 11.554], [3.95, 9.308, 12.231], [5.225, 2.294, 9.874], [8.495, 5.126, 11.837], [8.358, 6.497, 8.033], [3.793, 9.937, 10.761], [5.397, 4.227, 11.789], [3.134, 3.178, 11.231], [4.256, 7.725, 7.58], [8.846, 6.438, 9.564], [6.248, 7.593, 11.272], [6.817, 6.023, 7.956], [4.951, 1.761, 12.572], [5.045, 8.756, 14.853], [6.55, 0.993, 14.396], [5.86, 0.903, 9.25], [9.848, 2.943, 7.755], [9.446, 10.3, 7.993], [8.696, 7.74, 12.327], [4.066, 5.213, 5.576], [2.029, 2.087, 10.854], [5.896, 3.523, 7.609], [5.955, 1.586, 5.683], [10.474, 4.151, 5.466], [6.244, 3.152, 6.063], [1.408, 8.662, 7.816], [2.59, 8.597, 5.575], [10.284, 9.016, 5.854], [8.441, 7.936, 7.353], [9.218, 6.256, 12.772], [9.838, 0.737, 10.457], [6.064, 0.06, 6.297], [7.864, 3.404, 5.876], [1.165, 8.214, 6.283], [2.559, 4.74, 5.129], [1.379, 4.453, 7.632], [7.469, 1.049, 9.252], [5.303, 10.334, 10.328], [1.242, 4.994, 6.08], [0.971, 6.608, 6.112], [2.454, 6.561, 9.069], [10.12, 0.94, 12.047], [8.746, 0.061, 9.464], [8.722, 1.41, 12.786], [7.362, 4.253, 9.664], [9.262, 3.897, 6.541], [3.867, 6.323, 8.369], [3.256, 8.937, 9.647], [5.434, 0.229, 7.797], [4.122, 8.143, 5.982], [1.09, 8.024, 10.684], [6.134, 4.733, 8.67], [9.126, 5.378, 7.182], [7.634, 10.082, 6.14], [3.843, 5.244, 7.176], [4.863, 3.916, 17.662], [5.621, 7.723, 22.054], [5.62, 10.446, 21.861], [2.132, 0.271, 19.601], [9.12, 7.722, 22.053], [7.372, 5.236, 23.816], [2.249, 5.433, 16.588], [7.527, 6.392, 20.228], [9.123, 10.446, 21.862], [0.37, 2.795, 23.866], [9.121, 3.943, 23.443], [9.119, 5.167, 19.669], [0.058, 2.679, 18.035], [3.87, 5.237, 23.816], [9.119, 2.472, 22.053], [2.852, 0.533, 16.492], [3.87, 8.045, 23.868], [7.37, 2.795, 23.871], [9.254, 10.472, 19.734], [3.668, 10.325, 18.204], [10.053, 8.654, 16.465], [9.122, 9.192, 23.444], [0.371, 8.044, 23.867], [0.372, 10.487, 23.818], [0.257, 6.546, 20.177], [2.041, 5.493, 19.758], [1.62, 1.384, 17.959], [1.797, 6.718, 18.088], [9.487, 5.988, 17.811], [0.338, 1.264, 20.186], [5.754, 2.494, 18.702], [0.37, 5.237, 23.816], [2.121, 3.942, 23.442], [9.73, 5.009, 15.665], [3.801, 6.491, 20.233], [7.14, 7.684, 16.401], [7.37, 10.485, 23.818], [5.757, 5.662, 18.131], [10.264, 3.847, 14.128], [9.122, 5.196, 21.858], [3.022, 4.435, 18.369], [2.122, 10.445, 21.861], [5.621, 5.197, 21.86], [5.621, 2.472, 22.055], [6.738, 0.306, 17.481], [5.621, 3.943, 23.443], [7.37, 6.608, 22.342], [0.816, 6.197, 15.558], [7.424, 0.802, 20.118], [3.162, 3.612, 14.132], [2.121, 2.471, 22.053], [0.735, 9.308, 19.305], [3.871, 2.796, 23.869], [3.87, 1.356, 22.344], [5.688, 6.904, 19.616], [7.371, 8.044, 23.87], [2.12, 5.196, 21.86], [2.121, 9.192, 23.444], [8.739, 8.808, 18.704], [3.87, 1.109, 20.291], [0.37, 6.607, 22.342], [5.622, 9.193, 23.444], [0.369, 1.356, 22.343], [2.12, 7.723, 22.051], [3.871, 10.486, 23.819], [5.696, 6.188, 13.724], [0.518, 4.1, 19.398], [5.534, 7.017, 15.457], [2.178, 9.288, 15.957], [7.37, 1.357, 22.344], [3.87, 6.608, 22.342], [5.529, 0.276, 19.355], [1.343, 2.833, 14.372], [8.726, 10.125, 14.893], [3.934, 0.814, 14.752], [0.027, 7.743, 18.219], [1.446, 8.145, 13.472], [0.293, 6.159, 12.366], [4.934, 6.173, 11.94], [2.978, 6.567, 11.97], [8.763, 6.07, 14.305], [3.794, 2.557, 16.48], [4.83, 2.649, 14.725], [1.092, 3.714, 16.432], [8.512, 3.389, 19.081], [9.08, 3.264, 16.638], [0.608, 9.412, 14.757], [6.238, 3.351, 16.173], [1.145, 1.026, 15.19], [5.715, 8.803, 19.251], [7.097, 9.752, 12.682], [8.057, 9.324, 16.781], [5.078, 10.23, 13.54], [7.512, 2.267, 17.619], [9.255, 1.011, 17.968], [4.128, 5.672, 16.076]]}, "structure_after_r2SCAN": {"cell_angstrom": [10.5, 10.5, 29.0], "elements": "O Si Si O O O Si O O O O Si O Si Si O Si Si O O O Si Si O O O O O O O O O Si O O O Si Si O O O Si O O O O Si O Si O Si O O O O Si O O Si Si O O Si Si O O Si O Si O O O Hf O O Hf O O Hf O O O Hf Hf Hf O O Hf O O Hf O O Hf O O O Hf O O O O O O Hf Hf O O O O O O O O O O O Hf Hf O O O O O O Hf Hf O O Hf O O Hf Hf Hf O O O O Hf O Hf Hf Hf Zr O O Sn O O Zr O O O Zr O O O Zr O O O O Zr Sn Zr O O", "tags": "110111100111101011111011101101111001010000000011000001100111110010010000122122112221122122111222111111122111211212221221112122122211222221111221111111111111111111111111", "positions_angstrom": [[1.502, 2.459, 9.361], [1.95, 8.106, 9.279], [0.545, 3.571, 8.729], [2.775, 0.646, 10.762], [10.17, 4.236, 9.927], [0.928, 2.108, 11.996], [4.8, 2.861, 11.334], [4.433, 6.752, 5.142], [5.133, 9.379, 5.638], [8.194, 9.284, 10.201], [4.87, 5.525, 9.429], [8.736, 4.944, 10.257], [0.19, 10.234, 12.76], [8.955, 9.348, 6.779], [7.991, 0.385, 13.653], [5.259, 4.156, 5.198], [1.547, 7.268, 12.094], [7.58, 8.528, 11.501], [4.035, 9.308, 12.223], [5.246, 2.321, 9.832], [8.529, 5.128, 11.83], [8.358, 6.497, 8.033], [3.845, 9.93, 10.754], [5.438, 4.266, 11.777], [3.191, 3.174, 11.216], [4.256, 7.725, 7.58], [8.86, 6.43, 9.557], [6.293, 7.629, 11.166], [6.817, 6.023, 7.956], [5.094, 1.786, 12.502], [5.164, 8.776, 14.896], [6.654, 0.982, 14.35], [5.874, 0.919, 9.234], [9.848, 2.943, 7.755], [9.446, 10.3, 7.993], [8.738, 7.735, 12.269], [4.066, 5.213, 5.576], [2.095, 2.089, 10.806], [5.896, 3.523, 7.609], [5.955, 1.586, 5.683], [10.474, 4.151, 5.466], [6.244, 3.152, 6.063], [1.408, 8.662, 7.816], [2.59, 8.597, 5.575], [10.284, 9.016, 5.854], [8.441, 7.936, 7.353], [9.274, 6.268, 12.733], [9.871, 0.812, 10.38], [6.064, 0.06, 6.297], [7.864, 3.404, 5.876], [1.165, 8.214, 6.283], [2.559, 4.74, 5.129], [1.379, 4.453, 7.632], [7.48, 1.078, 9.224], [5.346, 10.347, 10.314], [1.242, 4.994, 6.08], [0.971, 6.608, 6.112], [2.45, 6.563, 9.05], [10.174, 0.971, 11.967], [8.761, 0.102, 9.442], [8.781, 1.442, 12.704], [7.365, 4.256, 9.662], [9.262, 3.897, 6.541], [3.867, 6.323, 8.369], [3.292, 8.926, 9.648], [5.434, 0.229, 7.797], [4.122, 8.143, 5.982], [1.108, 8.046, 10.657], [6.134, 4.733, 8.67], [9.126, 5.378, 7.182], [7.634, 10.082, 6.14], [3.843, 5.244, 7.176], [5.139, 4.022, 17.459], [5.922, 7.825, 21.846], [5.921, 10.548, 21.652], [2.421, 0.336, 19.43], [9.422, 7.824, 21.844], [7.674, 5.338, 23.607], [2.472, 5.387, 16.36], [7.798, 6.437, 20.005], [9.424, 10.548, 21.652], [0.671, 2.898, 23.657], [9.422, 4.045, 23.234], [9.416, 5.226, 19.498], [0.303, 2.725, 17.908], [4.171, 5.339, 23.607], [9.42, 2.574, 21.844], [3.052, 0.562, 16.359], [4.171, 8.147, 23.659], [7.671, 2.897, 23.662], [9.551, 10.532, 19.557], [3.911, 10.354, 18.051], [10.249, 8.688, 16.325], [9.423, 9.294, 23.236], [0.672, 8.147, 23.658], [0.673, 10.589, 23.609], [0.556, 6.643, 19.964], [2.345, 5.568, 19.541], [1.867, 1.435, 17.802], [2.053, 6.74, 17.843], [9.748, 6.035, 17.635], [0.614, 1.349, 19.988], [6.05, 2.662, 18.554], [0.671, 5.339, 23.607], [2.422, 4.044, 23.233], [9.921, 5.055, 15.554], [4.101, 6.583, 20.015], [7.392, 7.776, 16.265], [7.672, 10.587, 23.609], [5.966, 5.905, 17.77], [10.401, 3.88, 14.004], [9.424, 5.298, 21.649], [3.3, 4.489, 18.177], [2.423, 10.547, 21.652], [5.922, 5.299, 21.651], [5.922, 2.574, 21.846], [6.951, 0.397, 17.343], [5.922, 4.045, 23.234], [7.671, 6.71, 22.133], [1.034, 6.178, 15.359], [7.716, 0.905, 19.914], [3.29, 3.666, 14.086], [2.422, 2.573, 21.844], [1.009, 9.382, 19.122], [4.172, 2.898, 23.66], [4.172, 1.458, 22.135], [5.98, 7.003, 19.388], [7.672, 8.146, 23.661], [2.421, 5.298, 21.65], [2.422, 9.294, 23.234], [9.014, 8.849, 18.584], [4.155, 1.231, 20.083], [0.671, 6.709, 22.133], [5.923, 9.295, 23.236], [0.67, 1.459, 22.134], [2.421, 7.825, 21.842], [4.172, 10.588, 23.61], [5.847, 6.342, 13.635], [0.807, 4.178, 19.235], [5.752, 7.028, 15.444], [2.323, 9.341, 15.857], [7.671, 1.459, 22.135], [4.171, 6.71, 22.133], [5.814, 0.374, 19.201], [1.474, 2.85, 14.208], [8.882, 10.181, 14.797], [4.031, 0.877, 14.595], [0.307, 7.795, 18.049], [1.564, 8.193, 13.396], [0.346, 6.187, 12.326], [5.0, 6.224, 11.905], [3.03, 6.578, 11.902], [8.843, 6.093, 14.271], [4.085, 2.572, 16.383], [5.013, 2.711, 14.594], [1.298, 3.707, 16.296], [8.821, 3.446, 18.926], [9.302, 3.301, 16.498], [0.751, 9.487, 14.654], [6.479, 3.427, 15.98], [1.294, 1.064, 15.057], [6.02, 8.904, 19.087], [7.172, 9.748, 12.642], [8.276, 9.398, 16.692], [5.189, 10.198, 13.527], [7.768, 2.332, 17.474], [9.501, 1.044, 17.789], [4.35, 5.585, 15.844]]}, "run_times": ["melt and quench of 2 cells with the learned potential PET-MAD, 64 runs (168 atoms): 4,384 to 7,392 s each on 4 vCPUs (AMD EPYC).", "r²SCAN relaxation, 128 runs (168 atoms): 112 to 1,447 s each on 16 vCPUs (AMD EPYC, Intel Xeon).", "HSE06 single point, 4 runs (168 atoms): 461 to 690 s each on 16 vCPUs (AMD EPYC, Intel Xeon)."]}